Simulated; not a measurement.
{"reaction": "Hf(tBu)Cl3 → HfHCl3 + Me2C=CH2", "what": "β-Hydride elimination from tBu in (tert-butyl)trichlorohafnium, in the gas", "ligands": {"tBu": "tert-butyl"}, "about": "Each species is calculated as one uncharged molecule in vacuum, in its lowest form found, whatever its form in a real solid, liquid or vapour. Molecules are chosen to fill series, and some have never been made.", "series": ["β-Hydride elimination from tBu in M(tBu)Cl3, in the gas", "β-Hydride elimination from X in HfCl3X, in the gas", "β-Hydride elimination from tBu in Hf(tBu)Z3, in the gas"], "method": {"program": "The DFT code, in Gaussian basis sets, with all electrons and scalar relativity (X2C).", "structures": "Shapes, conformers and spins were searched with the learned potential OrbMol-v2. The lowest few of each spin were then relaxed in PBE0-D3(BJ), which also gave the harmonic vibrations. That used x2c-TZVPPall on C and H, and the energies' basis on other atoms.", "energies": "Single points on those structures, each with a search for lower electronic states, in x2c-TZVPPall (quadruple zeta from K on) with added diffuse functions, and with no counterpoise correction. Open shells are unrestricted, and so is a singlet where that lowers it. Each species has the spin that is lowest in ωB97M-V, which is the main method. ωB97M(2) is a double hybrid.", "CCSD(T)": "On restricted Hartree–Fock orbitals, in x2c-TZVPPall, plus MP2's change on going to x2c-QZVPPall with added diffuse functions. Hf to Hg instead have cc-pwCVTZ-PP and cc-pwCVQZ-PP, with core potentials. The valence is correlated, with any shells just under it, and the rest is frozen. It isn't extrapolated to a complete basis.", "thermal_terms": "An ideal gas at 1 bar, of rigid rotors with PBE0-D3(BJ)'s unscaled harmonic vibrations. The entropy of modes under about 100 cm⁻¹ is damped by Grimme's formula. Only one conformer counts, so entropies and free energies of floppy molecules are rough. All the methods share these terms, and the spin–orbit shift.", "charges_and_bond_orders": "Intrinsic charges and spin populations come from the DFT code's own form of intrinsic atomic orbitals, and bond orders are Wiberg–Mayer indices in similar orbitals.", "spin_orbit_coupling": "Its shift is that of self-consistent two-component PBE0, in a triple-zeta basis with spin–orbit core potentials on heavy atoms. A light degenerate radical has its first-order lowering instead, and a free F, Cl or Br atom has its hydride's shift plus that lowering (an atom's from the DFT code's built-in PBE atom)."}, "check_against_measurements": "This kind of step is unchecked, as the check had no such case. On 16 measured enthalpies of reductive elimination (of H2, CH4, SiH4 or a halogen, mostly from groups 13 and 14), ωB97M-V is off by a mean of 11 kJ/mol (3.7%), and passes the marks that were set beforehand.", "check_of_the_search": "Of 139 random reactions that were searched again, with 2.5 times the effort and other random starts, 0 of 263 species and 2 of 32 saddles came out over 4 kJ/mol lower. The largest fall in a barrier was 41 kJ/mol (13%). The reaction enthalpies moved by a mean of 0.1 kJ/mol (0.04%). That leaves out 1 whose repeat hadn't ended.", "products_less_reactants": {"enthalpy_at_298_K_kJ_per_mol": {"ωB97M-V": 111.3, "PBE0-D3(BJ)": 124.0, "r²SCAN-D4": 118.8, "ωB97M(2)": 119.8, "CCSD(T)": 114.2}, "agreement": "The 5 values agree on its sign. They span 13 kJ/mol, or 11% of ωB97M-V's.", "its_parts_kJ_per_mol": {"ωB97M-V electronic energy": 126.6, "spin–orbit shift": 0.1, "PBE0-D3(BJ) zero-point energy": -14.2, "heating to 298 K": -1.2}, "PBE0-D3(BJ)_entropy_at_298_K_J_per_mol_K": 169, "ωB97M-V_Gibbs_energy_at_1_bar_kJ_per_mol": {"298 K": 61, "500 K": 24, "700 K": -12}, "D3(BJ)_dispersion's_part_of_PBE0's_value_kJ_per_mol": 21.0}, "barrier": {"path": "One step, in the reactant's spin, in which a hydrogen moves from the ligand's β carbon to the centre, through a four-membered ring. No other mechanism was searched, and one may be faster.", "search": "It's the lowest found in 16 tries with the learned potential OrbMol-v2, refined in PBE0-D3(BJ). Only the potential's own saddle, which lies close by, was followed downhill to both sides.", "check_against_measurements": "This reaction counts as unchecked, as the check had too few cases like it. A check on 9 measured activation energies (of β-hydride elimination from alkyls of B, Al and Ga, and of the decay of SiH4, Si2H6 and GeH4) missed its marks, as only 5 gave a saddle in PBE0. With ωB97M-V added for such saddles, 9 of the same cases give one, and ωB97M-V is off by a mean of 10 kJ/mol (6.3%), and most on Si2H6, whose saddle lies under its products. Its changes between like molecules are 83% off, and too few are clear for a verdict.", "from_the_separate_reactants_to_the_saddle_without_tunnelling": {"enthalpy_at_298_K_kJ_per_mol": {"ωB97M-V": 128.4, "PBE0-D3(BJ)": 127.7, "r²SCAN-D4": 124.4, "ωB97M(2)": 131.4, "CCSD(T)": 132.1}, "agreement": "The 5 values agree on its sign. They span 8 kJ/mol, or 6% of ωB97M-V's.", "its_parts_kJ_per_mol": {"ωB97M-V electronic energy": 139.8, "spin–orbit shift": 0.2, "PBE0-D3(BJ) zero-point energy": -9.3, "heating to 298 K": -2.4}, "PBE0-D3(BJ)_entropy_at_298_K_J_per_mol_K": -3, "ωB97M-V_Gibbs_energy_at_1_bar_kJ_per_mol": {"298 K": 129, "500 K": 129, "700 K": 128}, "D3(BJ)_dispersion's_part_of_PBE0's_value_kJ_per_mol": 0.0}, "saddle_in_PBE0-D3(BJ)": {"imaginary_wavenumber_cm⁻¹": 339, "breaking": [{"bond": "C–H", "length_Å": 1.745, "order": 0.26}, {"bond": "Hf–C", "length_Å": 2.531, "order": 0.34}], "forming": [{"bond": "Hf–H", "length_Å": 1.841, "order": 0.57}], "moving_hydrogen's_intrinsic_charge_e": -0.16, "centre's_intrinsic_charge_e": 1.17, "atoms_Å": "Hf 0.000 0.000 0.000; C -0.105 2.189 -1.367; C 1.107 1.591 -1.628; C 2.342 1.941 -0.838; C 1.348 0.980 -2.983; H -1.291 1.176 -0.584; H -0.203 2.910 -0.560; H -0.863 2.266 -2.136; H 2.116 2.499 0.071; H 2.928 1.059 -0.566; H 2.993 2.564 -1.461; H 2.085 0.180 -2.943; H 0.435 0.575 -3.423; H 1.728 1.752 -3.661; Cl 1.454 -1.574 -0.981; Cl -1.844 -1.362 0.411; Cl 0.695 0.804 2.060"}}, "rates": {"method": "Transition-state theory for this one path, with no tunnelling or recrossing. It's capped where the step or its reverse would outrun the collisions of hard spheres 5 Å across. It's the forward rate alone, in the high-pressure limit, so a small molecule at a reactor's pressure can be far slower, and a surface far faster. The rates aren't checked against measurements, and an error of 10 kJ/mol changes one 8-fold at 300 °C. The methods share their entropies, whose error can be tenfold too, and isn't in the spread.", "200 °C": {"log10_of_the_rate_per_s": {"ωB97M-V": -1.2, "PBE0-D3(BJ)": -1.1, "r²SCAN-D4": -0.8, "ωB97M(2)": -1.6, "CCSD(T)": -1.6}, "spread_across_methods_in_powers_of_ten": 0.8, "in_ωB97M-V": {"set_by": "the saddle", "ΔH_kJ_per_mol": 128, "log10_of_the_prefactor_of_exp(−ΔH/RT)_per_s": 12.9}}, "300 °C": {"log10_of_the_rate_per_s": {"ωB97M-V": 1.4, "PBE0-D3(BJ)": 1.4, "r²SCAN-D4": 1.7, "ωB97M(2)": 1.1, "CCSD(T)": 1.0}, "spread_across_methods_in_powers_of_ten": 0.7, "in_ωB97M-V": {"set_by": "the saddle", "ΔH_kJ_per_mol": 127, "log10_of_the_prefactor_of_exp(−ΔH/RT)_per_s": 13.0}}, "400 °C": {"log10_of_the_rate_per_s": {"ωB97M-V": 3.2, "PBE0-D3(BJ)": 3.3, "r²SCAN-D4": 3.5, "ωB97M(2)": 3.0, "CCSD(T)": 2.9}, "spread_across_methods_in_powers_of_ten": 0.6, "in_ωB97M-V": {"set_by": "the saddle", "ΔH_kJ_per_mol": 127, "log10_of_the_prefactor_of_exp(−ΔH/RT)_per_s": 13.0}}}, "species": [{"species": "Hf(tBu)Cl3", "name": "(tert-butyl)trichlorohafnium", "formula": "C4H9Cl3Hf", "spin": "singlet", "starts_relaxed": {"by the learned potential": 16, "by DFT, until clearly higher": 1}, "in_PBE0-D3(BJ)": {"bonds_to_the_centre": [{"ligand": "tBu", "count": 1, "distances_Å": {"Hf–C": 2.174}, "bond_order": 0.83, "relaxed_force_constant_N_per_m": 205, "ligand's_intrinsic_charge_e": -0.27}, {"ligand": "Cl", "count": 3, "distances_Å": {"Hf–Cl": 2.32}, "bond_order": 1.04, "relaxed_force_constant_N_per_m": 236, "ligand's_intrinsic_charge_e": -0.33}], "angles_degrees": {"C–Hf–Cl": [105], "Cl–Hf–Cl": [113]}, "centre's_charge_e": {"intrinsic": 1.27, "Bader": 2.34}, "dipole_moment_D": 1.79, "highest_filled_level_eV": -7.22, "orbital_gap_eV": 5.63, "zero_point_energy_kJ_per_mol": 323.1, "entropy_at_298_K_J_per_mol_K": 471, "strongest_harmonic_infrared_bands_[cm⁻¹,km/mol]": [[389, 153], [1499, 37], [3000, 132], [3077, 52], [3112, 46]], "atoms_Å": "Hf 0.000 0.000 0.000; C -0.717 2.613 -1.362; C 0.411 1.584 -1.431; C 1.745 2.236 -1.069; C 0.483 0.971 -2.829; H -1.688 2.182 -1.618; H -0.800 3.073 -0.373; H -0.525 3.423 -2.078; H 1.729 2.691 -0.075; H 2.577 1.529 -1.106; H 1.972 3.037 -1.786; H 1.282 0.230 -2.917; H -0.456 0.494 -3.122; H 0.689 1.756 -3.568; Cl 1.770 -1.485 -0.217; Cl -2.040 -0.891 -0.655; Cl -0.073 1.054 2.065"}}, {"species": "HfHCl3", "name": "trichlorohydridohafnium", "formula": "HCl3Hf", "spin": "singlet", "starts_relaxed": {"by the learned potential": 16, "by DFT, until clearly higher": 3}, "in_PBE0-D3(BJ)": {"bonds_to_the_centre": [{"ligand": "H", "count": 1, "distances_Å": {"Hf–H": 1.811}, "bond_order": 0.86, "relaxed_force_constant_N_per_m": 187, "ligand's_intrinsic_charge_e": -0.29}, {"ligand": "Cl", "count": 3, "distances_Å": {"Hf–Cl": 2.302}, "bond_order": 1.09, "relaxed_force_constant_N_per_m": 259, "ligand's_intrinsic_charge_e": -0.31}], "angles_degrees": {"Cl–Hf–Cl": [113], "Cl–Hf–H": [105]}, "centre's_charge_e": {"intrinsic": 1.22, "Bader": 2.36}, "dipole_moment_D": 0.23, "highest_filled_level_eV": -9.23, "orbital_gap_eV": 7.09, "zero_point_energy_kJ_per_mol": 25.6, "entropy_at_298_K_J_per_mol_K": 350, "strongest_harmonic_infrared_bands_[cm⁻¹,km/mol]": [[384, 103], [529, 183], [1800, 208]], "atoms_Å": "Hf 0.000 0.000 0.000; H 1.319 -0.988 -0.750; Cl 0.841 2.140 0.123; Cl -0.373 -0.956 2.061; Cl -1.790 -0.197 -1.434"}}, {"species": "Me2C=CH2", "name": "isobutene", "formula": "C4H8", "smiles": "C=C(C)C", "spin": "singlet"}], "run_times": ["search over shapes, conformers and spins, with the learned potential OrbMol-v2, 3 runs (5 to 17 atoms): 17 to 61 s each on 4 vCPUs (AMD EPYC, Intel Xeon).", "PBE0-D3(BJ) relaxations and vibrations, in the DFT code (17 atoms): 347 s on 8 vCPUs (AMD EPYC).", "single points in four functionals, with PBE0's charges and bond orders, in the DFT code, 2 runs (17 atoms): 222 to 235 s each on 8 vCPUs (AMD EPYC).", "PBE0-D3(BJ) relaxations and vibrations, in the DFT code, 2 runs (5 to 12 atoms): 16 to 387 s each on 4 vCPUs (AMD EPYC).", "single points in four functionals, with PBE0's charges and bond orders, in the DFT code, 2 runs (5 to 12 atoms): 53 to 98 s each on 4 vCPUs (AMD EPYC).", "PBE0 single points without and with spin–orbit coupling, in the DFT code, 2 runs (17 atoms): 20 to 27 s each on 8 vCPUs (AMD EPYC).", "CCSD(T) in a triple-zeta basis, and MP2 in a quadruple-zeta one, in the DFT code, 2 runs (17 atoms): 405 to 414 s each on 32 vCPUs (AMD EPYC).", "PBE0 single points without and with spin–orbit coupling, in the DFT code, 2 runs (5 to 12 atoms): 4 to 10 s each on 4 vCPUs (AMD EPYC).", "CCSD(T) in a triple-zeta basis, and MP2 in a quadruple-zeta one, in the DFT code (5 atoms): 28 s on 16 vCPUs (AMD EPYC).", "CCSD(T) in a triple-zeta basis, and MP2 in a quadruple-zeta one, in the DFT code (12 atoms): 16 s on 8 vCPUs (AMD EPYC).", "search for the saddle point, with the learned potential OrbMol-v2 (17 atoms): 236 s on 4 vCPUs (AMD EPYC).", "PBE0-D3(BJ) saddle search and vibrations, in the DFT code (17 atoms): 359 s on 8 vCPUs (AMD EPYC)."]}